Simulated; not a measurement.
{"formula": "CaY2Au4Al", "space_group": "R-3m", "property": "electric field gradients and quadrupole couplings", "method": {"name": "r²SCAN", "program": "dft", "known_error": "These runs use's own PAW data, which differ from the ground state's."}, "notes": ["The gradients are for atoms at rest. Vzz is the tensor's principal value of largest size. A coupling is the size of eQVzz/h, for the isotope's tabulated quadrupole moment Q (Stone, IAEA, INDC(NDS)-0833, 2021). A site's number counts its element's sites in the structure's order.", "Spin–orbit coupling is left out, which can move the gradients at and beside Au. In our tests it moved some heavy elements' by next to nothing, and Bi's in Bi₂Se₃ by over half."], "caution": "Some of these results are doubtful; see the notes after them.", "structure": {"cell": {"a": 4.925, "c": 24.443}, "sites": [["Ca", "3a", 0, 0, 0], ["Y", "6c", 0, 0, 0.2453], ["Au", "6c", 0, 0, 0.1241], ["Au", "6c", 0, 0, 0.3881], ["Al", "3b", 0, 0, 0.5]], "relaxed_in": "r²SCAN", "starting_structure": "a calculated one from the Alexandria database"}, "values": {"sites": {"Ca": {"Vzz_1e21_V_per_m2": -1.84, "asymmetry": 0.0, "isotope": "43Ca", "quadrupole_coupling_size_MHz": 1.82, "highest_NQR_line_MHz": 0.39}, "Y": {"Vzz_1e21_V_per_m2": 4.69, "asymmetry": 0.0}, "Au1": {"Vzz_1e21_V_per_m2": 3.37, "asymmetry": 0.0, "Vzz_axis": "along c (along its bonds to Ca and Y)", "isotope": "197Au", "quadrupole_coupling_size_MHz": 44.6, "highest_NQR_line_MHz": 22.3}, "Au2": {"Vzz_1e21_V_per_m2": -18.7, "asymmetry": 0.0, "Vzz_axis": "along c (towards a neighbouring Al)", "isotope": "197Au", "quadrupole_coupling_size_MHz": 248, "highest_NQR_line_MHz": 124}, "Al": {"Vzz_1e21_V_per_m2": -1.2, "asymmetry": 0.0, "isotope": "27Al", "quadrupole_coupling_size_MHz": 4.24, "highest_NQR_line_MHz": 1.27}}}, "ground_state": {"method": "r²SCAN", "program": "dft", "energy_above_hull_meV_per_atom": 92, "magnetic_order": "none"}, "notes_on_the_results": {"notes": ["At Au1, a coarser mesh of k-points changes the gradient by 7%.", "By Löwdin's projections in the DFT code, Au1's d orbitals hold 9.60 electrons, and dxy + dx²−y² − (dxz + dyz)/2 − dz² is 0.00, with z along the axis of Vzz; Au2's d orbitals hold 9.63 electrons, and dxy + dx²−y² − (dxz + dyz)/2 − dz² is 0.00, with z along the axis of Vzz. These counts move charge from anions to cations, so they compare only between sites with like neighbours, and to about 0.03 electron. A positive imbalance makes Vzz more positive, but uneven p orbitals, which aren't counted, often outweigh it.", "The gradient at Au1 and Au2 is less sure than the known error says. Those of linear gold(I) were 11 to 38% too small, and those of square-planar gold(III) up to 1.9 mm/s off, most of all where the measured one is near zero.", "At Ca, Y and Al, a coarser mesh of k-points may change the gradient by up to a quarter, or by 0.04 × 10²¹ V/m² where it is small."]}, "run_times": {"this_property": ["r²SCAN single point with electric field gradients (8 atoms, 2,704 k-points): 57 s on 4 vCPUs (Intel Xeon).", "r²SCAN single point with electric field gradients on a coarser k-mesh as a check (8 atoms, 1,323 k-points): 83 s on 4 vCPUs (Intel Xeon).", "r²SCAN single point (8 atoms, 500 k-points): 26 s on 4 vCPUs (Intel Xeon).", "Together these used 11 vCPU-minutes."]}}